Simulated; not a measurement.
{"formula": "V4Mo4Cr", "space_group": "I4/mmm", "property": "Bader charges", "method": {"name": "r²SCAN, with Bader's analysis of the density", "program": "our DFT code", "known_error": "In our tests on over 100 crystals, our DFT code's and VASP's mean charges of an element differed by 0.01 e in the median, and by about 0.3 e at most, in perchlorates, where our DFT code's match a calculation with all the electrons."}, "notes": ["A Bader charge is not an oxidation state: in a salt it's usually smaller, and in an alloy it also counts how the atoms share the space.", "Our own script averages the atoms' charges, and gives any maximum of the density on a bond between two like atoms of a non-metal or metalloid to those atoms.", "Electrons between the atoms, as in an electride, count as an atom's unless the density has a maximum there.", "The remaining notes are on the crystal's structure and ground state.", "r²SCAN puts the magnetic metals Cr, Fe and Co too low in energy beside many of their compounds, so one that has been made can seem unstable, most of all where that element is among its competing phases.", "r²SCAN can give a metal moments that are too large, or that the real one lacks, and can choose the wrong order."], "caution": "The crystal's structure or ground state is in some doubt; see the notes after the results.", "values": {"mean_charges_e": {"V": 0.55, "Mo": -0.48, "Cr": -0.25}, "mean_basin_volumes_Å3": {"V": 11.4, "Mo": 17.0, "Cr": 13.8}}, "structure": {"cell": {"a": 9.123, "c": 3.055}, "sites": [["V", "8h", 0.3368, 0.3368, 0], ["Mo", "8i", 0.3279, 0, 0], ["Cr", "2a", 0, 0, 0]], "relaxed_in": "r²SCAN", "starting_structure": "a calculated one from the Alexandria database"}, "ground_state": {"method": "r²SCAN", "program": "our DFT code", "energy_above_hull_meV_per_atom": 46, "magnetic_order": "ferrimagnetic", "kind_of_order_is_decided_in_this_method": false}, "notes_on_the_results": {"notes": ["The remaining notes are on the crystal's structure and ground state.", "The magnetic order is undecided, since the lowest states are too close to rank with confidence."]}, "run_times": {"this_property": ["Our DFT code, r²SCAN single point with Bader charges (9 atoms, 1,280 k-points, spin-polarised): 63 s on 16 vCPUs (AMD EPYC)."]}}